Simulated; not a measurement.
{"formula": "Bi3GaO6", "space_group": "Cmc2_1", "property": "infrared spectrum", "method": {"name": "r²SCAN, from the harmonic vibrations at Γ and the Born charges", "program": "dft", "known_error": "In our tests of r²SCAN on 200 measured infrared and Raman lines of 41 crystals, half of the frequencies were within 1.6% and nine in ten within 7%, soft ones worst, but no intensity was compared with a measurement."}, "notes": ["By symmetry, the optical modes are 13A2, seen in Raman spectra alone; and 16A1 + 12B1 + 16B2, seen in both Raman and infrared spectra.", "Only a few kinds of bond are examined in naming a mode's motion, so it may also stretch others.", "The lines are at their harmonic, transverse frequencies, and a negative one is imaginary. Stability away from Γ wasn't calculated. Intensities are areas, averaged over directions and for a mole of the formula as it's written. A relative one has the largest as 100, and is null where symmetry forbids the line. Brackets give the direction of the field that is absorbed. Only the main shares of the kinetic energy are given.", "r²SCAN can greatly overstate the polar distortion of a salt of Pb or Bi, and the frequencies and the static permittivity may then be well off.", "The values leave out spin–orbit coupling.", "The remaining notes are on the crystal's structure and ground state.", "With spin–orbit coupling a gap in r²SCAN is usually too narrow, so it needn't be nearer the real one than the gap without."], "caution": "Some of these results are doubtful; see the notes after them.", "values": {"infrared_active_lines": 44, "strongest_line_cm-1": null, "as_calculated_for_the_unstable_structure": {"strongest_line_cm-1": 272, "its_intensity_km_per_mol": 1155, "total_intensity_km_per_mol": 10155, "highest_polar_longitudinal_frequency_cm-1": 680, "lines": [{"frequency_cm-1": -93, "symmetry": "B1 (∥ a)", "relative_intensity": 28, "raman_active": true, "kinetic_energy": "O 71%, Bi 23%", "motion": "stretches Bi–O"}, {"frequency_cm-1": 21, "symmetry": "A2", "relative_intensity": null, "raman_active": true, "kinetic_energy": "Bi 88%"}, {"frequency_cm-1": 57, "symmetry": "A1 (∥ c)", "relative_intensity": 2, "raman_active": true, "kinetic_energy": "Bi 81%"}, {"frequency_cm-1": 66, "symmetry": "B2 (∥ b)", "relative_intensity": 0, "raman_active": true, "kinetic_energy": "Bi 98%"}, {"frequency_cm-1": 70, "symmetry": "A2", "relative_intensity": null, "raman_active": true, "kinetic_energy": "Bi 92%"}, {"frequency_cm-1": 70, "symmetry": "B1 (∥ a)", "relative_intensity": 8, "raman_active": true, "kinetic_energy": "Bi 82%"}, {"frequency_cm-1": 81, "symmetry": "A1 (∥ c)", "relative_intensity": 2, "raman_active": true, "kinetic_energy": "Bi 86%"}, {"frequency_cm-1": 81, "symmetry": "B1 (∥ a)", "relative_intensity": 9, "raman_active": true, "kinetic_energy": "Bi 80%"}, {"frequency_cm-1": 87, "symmetry": "A1 (∥ c)", "relative_intensity": 1, "raman_active": true, "kinetic_energy": "Bi 47%, Ga 33%, O 20%"}, {"frequency_cm-1": 87, "symmetry": "A2", "relative_intensity": null, "raman_active": true, "kinetic_energy": "Bi 86%"}, {"frequency_cm-1": 89, "symmetry": "B2 (∥ b)", "relative_intensity": 8, "raman_active": true, "kinetic_energy": "Bi 85%"}, {"frequency_cm-1": 92, "symmetry": "B1 (∥ a)", "relative_intensity": 48, "raman_active": true, "kinetic_energy": "O 64%, Bi 36%"}, {"frequency_cm-1": 99, "symmetry": "B2 (∥ b)", "relative_intensity": 36, "raman_active": true, "kinetic_energy": "Ga 45%, Bi 30%, O 25%", "motion": "shifts GaO₄ groups"}, {"frequency_cm-1": 102, "symmetry": "A2", "relative_intensity": null, "raman_active": true, "kinetic_energy": "Bi 85%"}, {"frequency_cm-1": 110, "symmetry": "B2 (∥ b)", "relative_intensity": 0, "raman_active": true, "kinetic_energy": "Bi 61%, O 27%"}, {"frequency_cm-1": 121, "symmetry": "A1 (∥ c)", "relative_intensity": 0, "raman_active": true, "kinetic_energy": "Bi 73%, O 22%"}, {"frequency_cm-1": 142, "symmetry": "B2 (∥ b)", "relative_intensity": 0, "raman_active": true, "kinetic_energy": "Bi 81%"}, {"frequency_cm-1": 142, "symmetry": "A2", "relative_intensity": null, "raman_active": true, "kinetic_energy": "O 77%, Bi 16%", "motion": "turns GaO₄ groups"}, {"frequency_cm-1": 152, "symmetry": "B1 (∥ a)", "relative_intensity": 23, "raman_active": true, "kinetic_energy": "Bi 51%, O 45%"}, {"frequency_cm-1": 152, "symmetry": "A1 (∥ c)", "relative_intensity": 0, "raman_active": true, "kinetic_energy": "Bi 75%, O 17%"}, {"frequency_cm-1": 162, "symmetry": "A2", "relative_intensity": null, "raman_active": true, "kinetic_energy": "O 54%, Ga 30%, Bi 15%", "motion": "shifts GaO₄ groups"}, {"frequency_cm-1": 174, "symmetry": "A1 (∥ c)", "relative_intensity": 68, "raman_active": true, "kinetic_energy": "O 50%, Ga 31%, Bi 19%", "motion": "shifts GaO₄ groups"}, {"frequency_cm-1": 184, "symmetry": "B1 (∥ a)", "relative_intensity": 15, "raman_active": true, "kinetic_energy": "O 55%, Bi 31%"}, {"frequency_cm-1": 190, "symmetry": "B2 (∥ b)", "relative_intensity": 9, "raman_active": true, "kinetic_energy": "O 67%, Bi 29%", "motion": "stretches Bi–O"}, {"frequency_cm-1": 192, "symmetry": "A1 (∥ c)", "relative_intensity": 0, "raman_active": true, "kinetic_energy": "O 69%, Ga 23%"}, {"frequency_cm-1": 207, "symmetry": "A2", "relative_intensity": null, "raman_active": true, "kinetic_energy": "O 76%"}, {"frequency_cm-1": 216, "symmetry": "A2", "relative_intensity": null, "raman_active": true, "kinetic_energy": "O 95%"}, {"frequency_cm-1": 219, "symmetry": "B2 (∥ b)", "relative_intensity": 29, "raman_active": true, "kinetic_energy": "O 53%, Ga 33%"}, {"frequency_cm-1": 225, "symmetry": "A1 (∥ c)", "relative_intensity": 33, "raman_active": true, "kinetic_energy": "O 87%"}, {"frequency_cm-1": 235, "symmetry": "B1 (∥ a)", "relative_intensity": 0, "raman_active": true, "kinetic_energy": "O 90%", "motion": "turns GaO₄ groups"}, {"frequency_cm-1": 237, "symmetry": "B2 (∥ b)", "relative_intensity": 8, "raman_active": true, "kinetic_energy": "O 75%, Ga 18%", "motion": "bends GaO₄ groups"}, {"frequency_cm-1": 250, "symmetry": "A1 (∥ c)", "relative_intensity": 7, "raman_active": true, "kinetic_energy": "O 86%", "motion": "stretches Bi–O"}, {"frequency_cm-1": 255, "symmetry": "A2", "relative_intensity": null, "raman_active": true, "kinetic_energy": "O 90%", "motion": "stretches Bi–O"}, {"frequency_cm-1": 265, "symmetry": "B2 (∥ b)", "relative_intensity": 54, "raman_active": true, "kinetic_energy": "O 87%"}, {"frequency_cm-1": 272, "symmetry": "B1 (∥ a)", "relative_intensity": 100, "raman_active": true, "kinetic_energy": "O 60%, Ga 37%", "motion": "bends GaO₄ groups"}, {"frequency_cm-1": 273, "symmetry": "A1 (∥ c)", "relative_intensity": 0, "raman_active": true, "kinetic_energy": "O 85%", "motion": "stretches Bi–O"}, {"frequency_cm-1": 278, "symmetry": "B2 (∥ b)", "relative_intensity": 54, "raman_active": true, "kinetic_energy": "O 77%, Ga 19%"}, {"frequency_cm-1": 310, "symmetry": "A1 (∥ c)", "relative_intensity": 75, "raman_active": true, "kinetic_energy": "O 81%", "motion": "stretches Bi–O"}, {"frequency_cm-1": 331, "symmetry": "B1 (∥ a)", "relative_intensity": 0, "raman_active": true, "kinetic_energy": "O 97%", "motion": "stretches Bi–O"}, {"frequency_cm-1": 348, "symmetry": "A2", "relative_intensity": null, "raman_active": true, "kinetic_energy": "O 94%", "motion": "bends GaO₄ groups"}, {"frequency_cm-1": 365, "symmetry": "A2", "relative_intensity": null, "raman_active": true, "kinetic_energy": "O 97%", "motion": "stretches Bi–O"}, {"frequency_cm-1": 385, "symmetry": "A1 (∥ c)", "relative_intensity": 28, "raman_active": true, "kinetic_energy": "O 87%", "motion": "bends GaO₄ groups"}, {"frequency_cm-1": 386, "symmetry": "B2 (∥ b)", "relative_intensity": 15, "raman_active": true, "kinetic_energy": "O 92%", "motion": "stretches Bi–O"}, {"frequency_cm-1": 415, "symmetry": "B1 (∥ a)", "relative_intensity": 47, "raman_active": true, "kinetic_energy": "O 98%", "motion": "bends GaO₄ groups"}, {"frequency_cm-1": 466, "symmetry": "B2 (∥ b)", "relative_intensity": 11, "raman_active": true, "kinetic_energy": "O 96%", "motion": "bends GaO₄ groups"}, {"frequency_cm-1": 492, "symmetry": "B1 (∥ a)", "relative_intensity": 5, "raman_active": true, "kinetic_energy": "O 91%", "motion": "stretches Bi–O"}, {"frequency_cm-1": 500, "symmetry": "A1 (∥ c)", "relative_intensity": 0, "raman_active": true, "kinetic_energy": "O 86%", "motion": "stretches Ga–O antisymmetrically"}, {"frequency_cm-1": 514, "symmetry": "A2", "relative_intensity": null, "raman_active": true, "kinetic_energy": "O 95%", "motion": "stretches Bi–O"}, {"frequency_cm-1": 521, "symmetry": "B2 (∥ b)", "relative_intensity": 20, "raman_active": true, "kinetic_energy": "O 90%", "motion": "stretches Ga–O antisymmetrically"}, {"frequency_cm-1": 556, "symmetry": "A1 (∥ c)", "relative_intensity": 23, "raman_active": true, "kinetic_energy": "O 97%", "motion": "stretches Bi–O"}, {"frequency_cm-1": 561, "symmetry": "B1 (∥ a)", "relative_intensity": 52, "raman_active": true, "kinetic_energy": "O 93%", "motion": "stretches Ga–O antisymmetrically"}, {"frequency_cm-1": 562, "symmetry": "A2", "relative_intensity": null, "raman_active": true, "kinetic_energy": "O 88%", "motion": "stretches Ga–O antisymmetrically"}, {"frequency_cm-1": 562, "symmetry": "B2 (∥ b)", "relative_intensity": 6, "raman_active": true, "kinetic_energy": "O 93%", "motion": "stretches Bi–O"}, {"frequency_cm-1": 621, "symmetry": "A1 (∥ c)", "relative_intensity": 6, "raman_active": true, "kinetic_energy": "O 94%", "motion": "stretches Ga–O"}, {"frequency_cm-1": 629, "symmetry": "B2 (∥ b)", "relative_intensity": 2, "raman_active": true, "kinetic_energy": "O 85%", "motion": "stretches Ga–O antisymmetrically"}, {"frequency_cm-1": 631, "symmetry": "A1 (∥ c)", "relative_intensity": 44, "raman_active": true, "kinetic_energy": "O 88%", "motion": "stretches Ga–O"}, {"frequency_cm-1": 634, "symmetry": "B2 (∥ b)", "relative_intensity": 1, "raman_active": true, "kinetic_energy": "O 100%", "motion": "stretches Ga–O symmetrically"}]}}, "structure": {"cell": {"a": 9.516, "b": 11.87, "c": 5.447}, "sites": [["Bi", "4a", 0, 0.1005, 0], ["Bi", "8b", 0.1917, 0.3828, -0.0135], ["Ga", "4a", 0, 0.3047, 0.5409], ["O", "4a", 0, 0.276, 0.2131], ["O", "4a", 0, 0.4395, 0.7151], ["O", "8b", 0.1494, 0.0334, 0.2598], ["O", "8b", 0.1634, 0.2492, 0.6943]], "relaxed_in": "r²SCAN", "starting_structure": "a calculated one from the Alexandria database"}, "ground_state": {"method": "r²SCAN", "program": "dft", "energy_above_hull_meV_per_atom": 58, "magnetic_order": "none"}, "notes_on_the_results": {"notes": ["No line or strength counts as a value, since the structure is unstable.", "The Born charges, as means over directions and each element's atoms, are 4.55 for Bi, 2.72 for Ga and −2.73 for O. A line's dipole needn't follow from the mean Born charges, since their principal values run from 3.79 to 5.53 for Bi, from 1.95 to 3.52 for Ga and from −4.19 to −1.75 for O.", "An imaginary frequency means that in r²SCAN the crystal would distort along that vibration. Moving the atoms along the vibration at 93i cm⁻¹ would lower the space group to Cc.", "The remaining notes are on the crystal's structure and ground state.", "Without spin–orbit coupling, a wide gap in r²SCAN of an oxide of Bi is typically within about 10% of the measured edge of absorption."]}, "run_times": {"this_property": ["r²SCAN DFPT Γ-point phonons, permittivity and Born charges with their ground state (20 atoms, 32 k-points, further k-points of its own for the field's response): 81 s on 16 vCPUs (Intel Xeon)."]}}